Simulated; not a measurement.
{"formula": "BaAu2O4", "space_group": "I4_1/a", "property": "point defect", "of": {"defect": "O vacancy"}, "method": {"name": "r²SCAN supercell at one k-point, searched from several starting structures in PBEsol, corrected for its size, and set against HSE06's band edges", "program": "VASP 6.6.1, with our DFT code for the band edges and the permittivity, and pydefect 0.10.1 for the correction", "known_error": "Seven anion vacancies' levels were 0.6 eV from measured ones on average; formation energies were 0.5 eV off for Schottky and Frenkel pairs, nearly all in halides, and a like calculation of neutral oxygen vacancies was 0.8 eV off."}, "notes": ["Charges from +2 to −2 were calculated, in a supercell of 70 atoms whose images lie 10.3 Å apart. There, at one mean-value k-point, away from Γ, VASP relaxed twelve defect structures with PBEsol, and then, with r²SCAN, the best at each charge that the defect held. A relaxation stops, often at its first step in the second functional, once it is predicted to gain under 4 meV more in the first or 8 meV in the second, and that gain is counted. One that runs out of steps may have up to 50 meV left. The size correction (after Kumagai and Oba) uses a static permittivity of 9.5 to 11.4 by axis.", "The remaining notes are on the crystal's structure and ground state.", "In our tests on compounds of Rh, Ir, Pd, Pt or Au with oxygen or a halogen, the gap in r²SCAN was typically 30 to 50% narrower than HSE06's, which may itself be too wide."], "caution": "Some of these results are doubtful; see the notes after them.", "values": {"host_band_gap_eV": 3.1, "stable_charges": [0, -1, -2], "transition_levels": [{"charges": "0/-1", "above_valence_band_eV": 2.24, "below_conduction_band_eV": 0.86}, {"charges": "-1/-2", "above_valence_band_eV": 2.85, "below_conduction_band_eV": 0.25}], "formation_energy_with_fermi_level_at_valence_band_top_eV": {"0": 1.36, "-1": 3.6, "-2": 6.45}, "formation_energy_with_fermi_level_in_mid_gap_eV": 1.36, "growth_for_these_energies": {"chemical_potentials_from_elements_at_0_K_eV": {"O": -0.89}, "in_equilibrium_with": ["elemental Au", "solid Ba₂AuO₃ (structure by analogy)"]}, "unpaired_electrons": {"0": 0, "-1": 1, "-2": 0}, "capture_of_a_carrier": {"charge_before": -1, "captures": "hole", "zero_phonon_line_eV": 2.24, "relaxation_energy_eV": 0.37, "mean_phonon_energy_meV": 39, "huang_rhys_factor": 9.6, "classical_barrier_to_nonradiative_capture_eV": 2.32, "emission_peak_if_radiative_eV": 1.86, "emission_width_at_300_K_eV": 0.36}}, "structure": {"origin_choice": 2, "cell": {"a": 6.472, "c": 10.27}, "sites": [["Ba", "4a", 0, 0.25, 0.125], ["Au", "8d", 0, 0, 0.5], ["O", "16f", 0.1491, 0.0153, 0.3291]], "relaxed_in": "r²SCAN", "starting_structure": "a measured one from the Crystallography Open Database"}, "ground_state": {"method": "r²SCAN", "program": "our DFT code", "energy_above_hull_meV_per_atom": 0, "magnetic_order": "none"}, "notes_on_the_results": {"notes": ["Aligned by the mean electrostatic potential, HSE06's valence-band top lies 0.89 eV below r²SCAN's, and its conduction-band bottom 0.41 eV above r²SCAN's, whose gap is 1.79 eV with the supercell's settings. These values leave out spin–orbit coupling, which narrows the ground state's gap by 0.09 eV. Unless it is said below, a deep level stays put while those edges move, so its depth changes by that edge's shift.", "At a charge of 0, its 2 nearest Au (at first 2.01 Å away) move about 0.25 Å inwards. At a charge of −1, with one unpaired electron and 78% of the atoms' spin on two Au and two O, its 2 nearest Au (at first 2.01 Å away) move about 0.25 Å inwards. At a charge of −2, its 2 nearest Au (at first 2.01 Å away) move about 0.25 Å inwards.", "By these energies the crystal can't form from O₂ at 1000 K and 1 bar (−1.10 eV for O), so the growth that needs the least of that gas is taken, whether or not it is the best.", "At a charge of −1 the defect can capture a hole from the valence-band top, which frees 2.24 eV. The atoms then move, by 3.0 amu^½ Å in mass-weighted distance, and give 0.37 eV to phonons, so the emission peaks at 1.86 eV. Of that relaxation, 0.12 eV is the correction for the cell's size, mostly for the ions' polarisation beyond it. The motion and its forces are only those within the cell. By the forces that set off that motion, the phonons' mean energy is 39 meV, and so the Huang–Rhys factor is 9.6. That makes the band 0.28 eV wide at half its height in the cold, and 0.36 eV at 300 K. The two states' parabolas cross 2.3 eV up, which is the classical barrier to capture without light. Any error in HSE06's gap passes into these energies. Stiff modes rule the phonons' mean energy, so the Huang–Rhys factor is a lower bound. In our tests in GaN, this method's emission peaks were 0.15 to 0.9 eV too low.", "That near the conduction-band bottom, and at so high a charge, (−1/−2) may not lie in the gap at all, given the error of the correction for the cell's size.", "The level (−1/−2) lies inside r²SCAN's own conduction band, and would leave the gap if it moved with that edge to HSE06's. By this method, the last electron at a charge of −2 is bound hardly more deeply, if at all, than one that traps itself in the perfect crystal, which gains perhaps 0.21 eV with its self-interaction avoided. So it may belong or pass to the host, and that charge may not be stable. HSE06 often makes so wide a gap too narrow, by a few tenths of an eV or, in the widest, by over 2 eV, so levels may lie further from one edge or both than is given, and one just inside the true gap may be missed. The edges' error also passes into the formation energies of charged states, and of those with a shallow or localised carrier."]}, "run_times": {"this_property": ["Our DFT code, r²SCAN single point (14 atoms, 4×4×4 k-mesh): 10 s on 4 vCPUs (AMD EPYC).", "Our DFT code, HSE06 single point with band energies (14 atoms, 4×4×4 k-mesh, bands at 2 k-points): 59 s on 16 vCPUs (AMD EPYC).", "Our DFT code, r²SCAN single point with band energies (14 atoms, 5×5×5 k-mesh, bands at 4 k-points): 13 s on 4 vCPUs (AMD EPYC).", "Our DFT code, r²SCAN DFPT Γ-point phonons, permittivity and Born charges with their ground state (14 atoms, 75 k-points, further k-points of its own for the field's response): 1.7 min on 4 vCPUs (Intel Xeon Platinum 8375C).", "pydefect, finite-size charge corrections, 12 runs: 2 to 3 s each on 4 vCPUs, summing to 26 s.", "Its runs, timed or not, include those on the perfect crystal, and any on an element, but not those behind its hull of competing phases."]}}